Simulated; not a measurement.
{"formula": "CaYAgZn", "space_group": "P4mm", "property": "surface energy and work function", "of": {"face": "(0 0 1)", "terminations": ["half a plane of Ca, with Zn at 1.95 Å beneath it as cut", "half a plane of Ca, with Ag at 2.00 Å beneath it as cut"]}, "method": {"name": "r²SCAN on a slab", "program": "dft", "known_error": "In our r²SCAN tests, work functions were 0.2 eV too low on average and up to 0.7 (37 faces of 16 crystals), and five elements' mean surface energies within 21% of measurement; compounds' are untested."}, "notes": ["The surface stress is rough: in our test on one face of a metal, it went from 0.8 to 1.9 N/m with the mesh and the thickness.", "The cut leaves half of one plane on each side, and a face that ends in a whole plane can have very different values.", "The cut breaks 15.2 Ca–Ag (3.25 Å), 15.2 Ca–Ca (3.62 Å), 15.2 Ca–Zn (3.22 Å) and 7.6 Ca–Y (3.58 to 3.72 Å) bonds per nm², for the two new faces together.", "The slab's two sides differ, so its energy and stress are their means, and any pair of numbers is in the order of the terminations.", "The slab is bare and stoichiometric. A learned potential (PET-OMat) chose its cut and starting positions, from which r²SCAN relaxed it, with its middle held. A reconstruction may have been missed, and no other thickness was tried."], "values": {"mean_surface_energy_J_per_m2": 1.07, "work_function_eV": [2.4, 2.22], "mean_tensile_surface_stress_averaged_over_directions_N_per_m": 0.5, "outer_atoms_move_out_from_slab_middle_A": [{"Ca": -0.26}, {"Ca": -0.28}]}, "structure": {"cell": {"a": 3.622, "c": 7.307}, "sites": [["Ca", "1a", 0, 0, 0], ["Y", "1a", 0, 0, 0.4904], ["Ag", "1b", 0.5, 0.5, 0.7266], ["Zn", "1b", 0.5, 0.5, 0.2664]], "relaxed_in": "r²SCAN", "starting_structure": "a calculated one from the Alexandria database", "slab": {"atoms": 16, "thickness_A": 14.6, "surface_cell": {"a": 5.12, "b": 5.12, "gamma": 90.0}}}, "ground_state": {"method": "r²SCAN", "program": "dft", "energy_above_hull_meV_per_atom": 35, "magnetic_order": "none"}, "notes_on_the_results": {"notes": ["Another cut of this face gives 0.97 J/m², as the mean of its two sides."]}, "run_times": {"this_property": ["The learned potential PET-OMat, first guess at the structure, which DFT may not use (4 atoms): 10 s on 4 vCPUs (AMD EPYC).", "The learned potential PET-OMat, screening and relaxations of candidate slabs, 3 runs (at most 112 atoms): from 18 s (1 face) to 1.8 min (14 faces) on 16 vCPUs (AMD EPYC), summing to 2.5 min.", "r²SCAN relaxation in a fixed cell, 4 runs (cell with vacuum, 4 steps): from 13 s (16 atoms, 64 k-points) to 53 s (32 atoms, 30 k-points) on 16 vCPUs, summing to 2.2 min.", "r²SCAN relaxation in a fixed cell (8 atoms, 100 k-points, cell with vacuum, 4 steps): 39 s on 4 vCPUs (Intel Xeon).", "r²SCAN single point, 4 runs (cell with vacuum): from 13 s (16 atoms, 121 k-points) to 97 s (32 atoms, 60 k-points) on 16 vCPUs, summing to 3.1 min.", "r²SCAN single point, 6 runs: from 24 s (4 atoms, 2,025 k-points) to 83 s (4 atoms, 2,288 k-points) on 4 vCPUs (Intel Xeon), summing to 5.0 min.", "Together these used 2.5 vCPU-hours.", "These runs were for 5 cuts of its faces together."]}}